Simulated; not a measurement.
{"formula": "Y8SiTe3Se3", "space_group": "R-3m", "property": "vacancy", "of": {"defect": "Se vacancy", "charge": 0}, "method": {"name": "r²SCAN+rVV10 supercell, relaxed in a fixed cell", "program": "dft", "known_error": "In 25 pure metals the vacancy's energy was 0.3 eV from the measured one on average and up to 1.1 eV off; no alloy or metallic compound was checked, and of magnetic compounds only two oxides, whose O vacancies were 0.3 and 0.9 eV too high."}, "notes": ["It is in a supercell of 60 atoms that repeats every 11.8 Å.", "Its cell was run without spin, so no moment was looked for.", "In the compound the chemical potential of Se is at most its element's, and wherever it is lower, the vacancy costs less by as much.", "The values leave out spin–orbit coupling."], "values": {"formation_energy_with_its_atom_put_in_its_element_eV": 4.75, "the_same_with_no_atom_moved_eV": 4.8, "element_as": "trigonal Se (space group P3_121)", "change_of_net_moment_muB": null}, "structure": {"cell": {"a": 8.28, "c": 20.872}, "sites": [["Y", "6c", 0, 0, 0.2609], ["Y", "18h", 0.1638, 0.8362, 0.0738], ["Si", "3a", 0, 0, 0], ["Te", "9d", 0.5, 0, 0.5], ["Se", "9e", 0.5, 0, 0]], "relaxed_in": "r²SCAN+rVV10", "starting_structure": "a calculated one from the Alexandria database"}, "ground_state": {"method": "r²SCAN+rVV10", "program": "dft", "energy_above_hull_meV_per_atom": 63, "magnetic_order": "none"}, "notes_on_the_results": {"notes": ["Relaxing moves the nearest atoms: 6 Y by 0.06 Å inwards on average.", "A learned potential (PET-OMat) gave DFT its first guess, and found no other low minimum by pushing the atoms around this vacancy."]}, "run_times": {"this_property": ["The learned potential PET-OMat, relaxations of a supercell with a vacancy (59 atoms, 1 defect position): 22 s on 16 vCPUs (Intel Xeon).", "r²SCAN+rVV10 relaxation in a fixed cell, 2 runs (3×3×3 k-mesh, 4 steps): 57 s (59 atoms) and 79 s (60 atoms) on 16 vCPUs.", "r²SCAN+rVV10 single point, 3 runs: from 22 s (15 atoms, 432 k-points) to 2.5 min (59 atoms, 108 k-points) on 16 vCPUs, summing to 3.5 min.", "r²SCAN+rVV10 single point (15 atoms, 108 k-points): 26 s on 4 vCPUs (Intel Xeon).", "Together these used 1.7 vCPU-hours.", "Its runs, timed or not, include those on the perfect crystal, but not any shared ones behind its element's energy."]}}